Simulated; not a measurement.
{"fragment": "cyclo[CH2CH2CH2CH2CH2CH]", "formula": "C6H11", "face": "Ni(111)", "about": "Part of a network of reactions for the thermal atomic layer deposition of Ni on itself. The slab was cut from the crystal at rev-vdW-DF2's lattice (a = 3.497 Å), and is 6.1 Å thick, with its lowest 50% of atoms held. It's a magnet in rev-vdW-DF2, with up to 0.7 μB on an atom, and the learned potentials that proposed its structures take no spin. In rev-vdW-DF2's tests of this slab with Cl, CO and an adatom, a finer k-mesh than the energies' moved an energy of adsorption by up to 0.01 eV (0.8%), a wider cell (where the site was the same) by 0.007 eV (0.4%), and more held layers by 0.01 eV (0.6%), where the percentages are of those energies' mean size. r²SCAN+rVV10 makes the clean slab a stronger magnet than rev-vdW-DF2 does (0.81 μB an atom against 0.65), and can stand apart on it: counted from CH₄ and H₂, it puts a C atom 0.48 eV higher, against at most 0.13 on the pure metals without spin.", "method": "Plane-wave PAW DFT. rev-vdW-DF2 made the structures and vibrations, from starts that learned potentials proposed, and r²SCAN+rVV10, optB88-vdW and RPBE are single points on those structures. optB88-vdW is close kin to rev-vdW-DF2, so their agreement shows little, and RPBE has no dispersion, so it binds large fragments too weakly. A star marks what is adsorbed. Each fragment is alone in its cell on a clean face, where a film that grows is crowded and rough. Energies are electronic, with no zero-point energy unless they say so. The slab is Ni64, with its lowest 32 atoms held, in a cell of 0.85 nm² by 25 Å, with a dipole correction. Its k-mesh is 2×2 shifted for structures and 3×3 shifted for energies, which are extrapolated from a Gaussian smearing of 0.2 eV. Each energy had a search for lower electronic states. rev-vdW-DF2's also tested for a magnet, and the other methods have spin only where it found one. Free molecules and solids were relaxed in rev-vdW-DF2 too, in cells and meshes of their own, and each method has one cutoff for them and the slab. Atoms count as bonded within 1.22 times the sum of their covalent radii plus 0.1 Å, and hollows of different stacking aren't told apart. Wavenumbers are with the slab held still, so by the reduced mass the stretch of a bond to one of its atoms is too low, by up to about half where that atom is much the lighter.", "search": "The learned potential PET-MAD relaxed 112 starts, which were made by docking it at random sites. It then tried 96 changes to the lowest. Another learned potential relaxed 144 more starts. DFT relaxed 5 of the proposed structures.", "known_errors": ["Against 9 binding energies of H, O and small molecules on Ru, Rh and Ir, derived from measurements, the mean absolute error was 0.33 eV (29% of the mean size) in rev-vdW-DF2, 0.49 (43%) in r²SCAN+rVV10, 0.33 (29%) in optB88-vdW and 0.29 (25%) in RPBE. In rev-vdW-DF2, all of them were too strong. RPBE's error is mostly that of NH₃ and two alkanes, which it binds too weakly or not at all. In rev-vdW-DF2, 7 differences between them of over 0.2 eV (0.61 on average) were 25% off, and 100% had the right sign. So rev-vdW-DF2 missed our pass mark (0.2 eV and 25%, with differences under 50% off and 85% right in sign). Trends between faces are barely tested. No measured case had a halogen, a precursor or a large ligand, or was on Mo or a compound.", "A random 75 early fragments were searched again, about three times as hard and from another seed. In rev-vdW-DF2 that found a state over 0.1 eV lower (3% of a mean formation energy) in 6 of them, by at most 0.8 eV. The larger ones among them had had about 50 to 65 starts on PET-MAD, where later ones have 112."], "first_starts_that_became_something_else_on_PET-MAD": {"cyclo[CH2CH2CH2CH2CHCH]* + H*": 3}, "formation_energy_eV": {"reaction": "6 CH4(g) → cyclo[CH2CH2CH2CH2CH2CH]* + 6.5 H2(g)", "rev-vdW-DF2": 4.0, "r²SCAN+rVV10": 4.49, "optB88-vdW": 3.92, "RPBE": 6.16, "range": "2.24 eV, 48% of their mean size (0.57 eV without RPBE)", "signs": "agree"}, "in_rev-vdW-DF2": {"bonded": "C to 1 Ni", "bonds_to_the_slab_Å": {"C1–Ni(s)": [2.0]}, "own_bonds_Å": {"C1–C3": 1.53, "C3–C6": 1.52, "C6–C9": 1.53, "C9–C12": 1.53, "C1–C15": 1.53, "C12–C15": 1.52}, "bader_charge_e": -0.11, "bader_charges_e": {"C1": -0.13, "C3": 0.03, "C6": 0.04, "C9": 0.05, "C12": 0.04, "C15": 0.03}, "work_function_eV": {"clean": 5.33, "with_it": 4.44}, "d_band_centre_of_the_bonded_atoms_when_clean_eV": -1.46, "moment_of_the_cell_μB": {"clean": 41.45, "with_it": 40.79}, "largest_move_of_a_slab_atom_Å": 0.22, "wavenumbers_cm-1": "50 64 69 115 153 199 282 324 422 428 449 567 739 778 808 838 849 870 917 1002 1016 1026 1050 1079 1081 1095 1189 1223 1226 1247 1288 1291 1296 1327 1330 1383 1387 1389 1399 1431 2672 2682 2829 2833 2853 2859 2864 2906 2957 2958 2962", "poses_and_their_eV_above_it_on_the_structures_mesh": [["C to 1 Ni", 0.0], ["C to 2 Ni; H to 1 Ni", 0.01], ["C to 2 Ni; H to 1 Ni", 0.03], ["C to 1 Ni", 0.07]], "structure_Å": "C1 0.00 0.00 2.19; H2 0.94 0.58 2.23; C3 0.21 -1.34 2.89; H4 0.97 -1.95 2.37; H5 0.64 -1.13 3.89; C6 -1.08 -2.14 3.08; H7 -1.46 -2.47 2.08; H8 -0.88 -3.08 3.63; C9 -2.17 -1.32 3.77; H10 -1.87 -1.13 4.82; H11 -3.11 -1.90 3.82; C12 -2.40 0.01 3.07; H13 -2.86 -0.19 2.07; H14 -3.15 0.62 3.60; C15 -1.11 0.80 2.88; H16 -1.31 1.75 2.35; H17 -0.73 1.09 3.88; Ni(s) -0.21 -0.15 0.21"}, "run_times": ["a search for a fragment's poses with the learned potential PET-MAD (81 atoms): 560 s on 16 vCPUs (AMD EPYC).", "relaxations with a learned potential, and not DFT (81 atoms): 24 s on one shared H100.", "rev-vdW-DF2 relaxation of a slab, 6 runs (64 to 81 atoms): 78 to 1,586 s each on 16 vCPUs (AMD EPYC, Intel Xeon).", "rev-vdW-DF2 single point on a slab, with a search for lower electronic states, 4 runs (64 to 81 atoms): 123 to 237 s each on 16 vCPUs (AMD EPYC).", "r²SCAN+rVV10 single point on a slab, with a search for lower electronic states, 2 runs (64 to 81 atoms): 436 to 859 s each on 16 vCPUs (AMD EPYC).", "optB88-vdW single point on a slab, with a search for lower electronic states, 2 runs (64 to 81 atoms): 272 to 463 s each on 16 vCPUs (AMD EPYC, Intel Xeon).", "RPBE single point on a slab, with a search for lower electronic states, 2 runs (64 to 81 atoms): 168 to 187 s each on 16 vCPUs (AMD EPYC, Intel Xeon).", "rev-vdW-DF2 force constants of an adsorbate by finite differences in the DFT code, 3 runs (81 atoms): 989 to 1,849 s each on 16 vCPUs (Intel Xeon)."]}